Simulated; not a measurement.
{"formula": "Ag3Ge4Te8", "space_group": "C2/m", "property": "plasma frequency and Fermi velocity", "method": {"name": "r²SCAN+rVV10", "program": "The DFT code and BoltzTraP2 26.3.1", "known_error": "In our tests on 28 metals, its plasma frequencies missed the measured ones by 13% in the median and were mostly too high, most of all in the magnets Fe and FeSn, at 1.7 and 2.6 times the measured."}, "notes": ["BoltzTraP2 interpolated the bands from 8193 irreducible k-points. The sums over the Fermi surface are at 300 K, without spin–orbit coupling. The plasma frequency is Drude's, unscreened. All electrons are taken to have one mean free path λ, which isn't calculated. Correlations that make electrons heavier are left out."], "structure": {"cell": {"a": 11.543, "b": 11.656, "c": 8.096, "beta": 134.5}, "sites": [["Ag", "2a", 0, 0, 0], ["Ag", "4f", 0.25, 0.25, 0.5], ["Ge", "2b", 0, 0.5, 0], ["Ge", "2d", 0, 0.5, 0.5], ["Ge", "4e", 0.25, 0.25, 0], ["Te", "4g", 0, 0.2521, 0], ["Te", "4h", 0, 0.2528, 0.5], ["Te", "4i", 0.2477, 0, -0.004], ["Te", "4i", 0.2548, 0, 0.5019]], "relaxed_in": "r²SCAN+rVV10", "starting_structure": "a calculated one from the Alexandria database"}, "values": {"plasma_frequency_eV": 3.81, "rms_fermi_velocity_1e5_m_per_s": 5.44, "resistivity_times_mean_free_path_1e-16_ohm_m2": 19.9, "lowest_plasma_frequency_eV": 3.6, "highest_plasma_frequency_eV": 4.03, "resistivity_times_mean_free_path_along_best_axis_1e-16_ohm_m2": 18.7, "resistivity_times_mean_free_path_along_worst_axis_1e-16_ohm_m2": 21.1}, "ground_state": {"method": "r²SCAN+rVV10", "program": "dft", "energy_above_hull_meV_per_atom": 52, "magnetic_order": "none"}, "notes_on_the_results": {"notes": ["The plasma frequency is 4.03 eV at 15° from the normal to the ab plane, 3.78 at 15° from a and 3.60 along b, with a root mean square of 3.81. On their own k-mesh, these sums have 0.49 states per eV and atom at the Fermi level.", "The resistivity times λ is 18.7 × 10⁻¹⁶ Ω m² at 14° from c, 19.9 at 14° from the normal to the bc plane and 21.1 along b, with a harmonic mean of 19.9."]}, "run_times": {"this_property": ["r²SCAN+rVV10 single point with band energies, 19 runs (15 atoms, 5×5×5 k-mesh): from 24 s (bands at 150 k-points) to 3.6 min (bands at 972 k-points) on 16 vCPUs, summing to 27 min.", "BoltzTraP2, band interpolation and Boltzmann transport, 5 runs (15 atoms, 6 bands): from 3 s (60 irreducible k-points) to 43 s (2,916 irreducible k-points) on 4 vCPUs, summing to 69 s.", "BoltzTraP2, band interpolation and Boltzmann transport (15 atoms, 6 bands, 8,193 irreducible k-points): 2.8 min on 32 vCPUs (Intel Xeon).", "Together these used 8.9 vCPU-hours."]}}